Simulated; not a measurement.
{"formula": "Ni5Zn4In", "space_group": "P4/mmm", "property": "optical response and colour of a metal", "method": {"name": "r²SCAN", "program": "dft", "known_error": "In our tests on 21 metals, its reflectance near 633 nm missed the measured one by 4 percentage points in the median, but by 19 to 28 in copper, TiN and AuAl₂, and in an earlier test by 38 in VN."}, "notes": ["The spectrum is that of independent particles, without local fields or spin–orbit coupling. The free electrons' damping isn't calculated, but taken as 0.1 eV. The transitions between bands are smeared by 0.1 eV, and their lifetimes, which would smooth peaks and dips, are left out.", "A reflectance is a flat surface's at normal incidence, and the colour is that of its mirror reflection in daylight. They and ε are means over polarisations. The film is free-standing and has that mean ε, and the sunlight is AM1.5G. The sphere is far smaller than the wavelength, and a value for a range is a mean over photon energy. The dip is the lowest clear local minimum from 390 to 750 nm, and its place is only rough.", "The lowest plasmon is taken as the first energy at which ε₁ rises through zero with an ε₂ under 2, or under 5 if that zero is sharp. The strongest peak of energy loss can lie far higher. Over 8 eV ε₁ often grazes zero, so the plasmon can be many eV wide, and another zero could have counted. Its energy hasn't been tested against measurement."], "structure": {"cell": {"a": 2.894, "c": 14.658}, "sites": [["Ni", "1a", 0, 0, 0], ["Ni", "2g", 0, 0, 0.1887], ["Ni", "2g", 0, 0, 0.3793], ["Zn", "2h", 0.5, 0.5, 0.0947], ["Zn", "2h", 0.5, 0.5, 0.2848], ["In", "1d", 0.5, 0.5, 0.5]], "relaxed_in": "r²SCAN", "starting_structure": "a calculated one from the Alexandria database"}, "values": {"unscreened_plasma_energy_of_free_electrons_eV": 5.44, "least_unscreened_plasma_energy_over_polarisations_eV": 5.1, "polarisation_of_plasmon_and_onset": "none, as they are those of the mean ε", "lowest_plasmon_eV": 13.48, "interband_onset_eV": null, "reflectance_percent": {"450 nm": 32, "550 nm": 51, "633 nm": 57, "650 nm": 58}, "permittivity_at_633_nm": {"ε1": -5.7, "ε2": 12}, "dip_in_reflectance": {"wavelength_nm": 390, "reflectance_percent": 28}, "interband_ε2": {"0.5 eV": 41, "0.75 eV": 28, "1 eV": 23, "1.25 eV": 20, "1.5 eV": 15, "2 eV": 11, "3 eV": 6.6, "5 eV": 7.0}, "plasmonic_quality_−ε1/ε2_at_633_nm": 0.49, "colour_CIELAB": {"L*": 77, "a*": -2, "b*": 19, "C*": 19}, "sunlight_absorbed_by_an_opaque_piece_percent": 39, "daylight_through_a_10_nm_film_percent": 40, "width_of_hyperbolic_range_eV": 0.0, "absorption_of_a_small_sphere_in_water_um2_per_um3": {"400 to 700 nm": 26, "700 to 1350 nm": 6.1}, "mean_interband_ε2_from_800_to_2500_nm": 24}, "ground_state": {"method": "r²SCAN", "program": "dft", "energy_above_hull_meV_per_atom": 42, "magnetic_order": "none"}, "notes_on_the_results": {"notes": ["The free electrons' plasma energy is 5.44 eV (5.6 across c and 5.1 along c). The mean ε₁ first rises through zero at 2.72 eV, but with an ε₂ of 6.3 that is too damped to count as a plasmon. The lowest zero that is sharp, or has little loss, is the plasmon at 13.48 eV.", "Up to 8 eV, the mean ε₂ of the transitions between bands has a local peak of 22 at 3.9 eV. It is already over 1 at 0.3 eV, the lowest energy that is looked at, so no onset is given. A clear window, in which it stays under 1 just above the plasmon, is looked for only where the plasmon lies under 5 eV.", "Between 0.5 and 5 eV, a small sphere of it in water absorbs with its most prominent peak at 2.64 eV, where its cross-section for each volume is 36 μm² per μm³ and ε is −0.40 + 6.2i for the polarisation that absorbs most. By 5 eV that cross-section has risen further, to 73. The sphere's plasmon needs ε₁ near −3.5 and a small ε₂.", "From 5.21 eV to 5.52 eV, ε₁ is negative for one polarisation and positive for another, and that is the widest of several such stretches. But to count as hyperbolic it has to be larger in size than ε₂ in both, and no such range is 0.05 eV wide. Within that stretch it comes nearest at 5.40 eV, where ε is −0.92 + 6.6i across c and 0.42 + 7.4i along c."]}, "run_times": {"this_property": ["r²SCAN single point with independent-particle optics (10 atoms, 484 k-points, 242-point k-mesh for the optics, 145 bands, k·p interpolation between the k-points): 85 s on 4 vCPUs (AMD EPYC)."]}}